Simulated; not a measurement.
{"reaction": "Ga(NHMe)3 → Ga(NHMe)2 + NHMe", "what": "Loss of NHMe from tris(methylamido)gallium as a radical, in the gas", "ligands": {"NHMe": "methylamido"}, "about": "Each species is calculated as one uncharged molecule in vacuum, in its lowest form found, whatever its form in a real solid, liquid or vapour. Molecules are chosen to fill series, and some have never been made.", "series": ["Loss of NHMe from M(NHMe)3 as a radical, in the gas", "Loss of X from GaX3 as a radical, in the gas", "Loss of NHMe from Ga(NHMe)Z2 as a radical, in the gas"], "method": {"program": "The DFT code, in Gaussian basis sets, with all electrons and scalar relativity (X2C).", "structures": "Shapes, conformers and spins were searched with the learned potential OrbMol-v2. The lowest few of each spin were then relaxed in PBE0-D3(BJ), which also gave the harmonic vibrations. That used x2c-TZVPPall on C and H, and the energies' basis on other atoms.", "energies": "Single points on those structures, each with a search for lower electronic states, in x2c-TZVPPall (quadruple zeta from K on) with added diffuse functions, and with no counterpoise correction. Open shells are unrestricted, and so is a singlet where that lowers it. Each species has the spin that is lowest in ωB97M-V, which is the main method. ωB97M(2) is a double hybrid.", "CCSD(T)": "On restricted Hartree–Fock orbitals, in x2c-TZVPPall, plus MP2's change on going to x2c-QZVPPall with added diffuse functions. Hf to Hg instead have cc-pwCVTZ-PP and cc-pwCVQZ-PP, with core potentials. The valence is correlated, with any shells just under it, and the rest is frozen. It isn't extrapolated to a complete basis.", "thermal_terms": "An ideal gas at 1 bar, of rigid rotors with PBE0-D3(BJ)'s unscaled harmonic vibrations. The entropy of modes under about 100 cm⁻¹ is damped by Grimme's formula. Only one conformer counts, so entropies and free energies of floppy molecules are rough. All the methods share these terms, and the spin–orbit shift.", "charges_and_bond_orders": "Intrinsic charges and spin populations come from the DFT code's own form of intrinsic atomic orbitals, and bond orders are Wiberg–Mayer indices in similar orbitals.", "spin_orbit_coupling": "Only degenerate radicals' first-order lowering is counted, from their PBE0 orbitals, or for a free atom from the DFT code's built-in PBE atom."}, "check_against_measurements": "This reaction counts as unchecked, as the check had too few cases like it. On 36 measured main-group bond enthalpies (nearly all to H, halogens or alkyls, and none of them to Ga or In), ωB97M-V is off by a mean of 10 kJ/mol (3.1%), and passes the marks that were set beforehand.", "check_of_the_search": "Of 139 random reactions that were searched again, with 2.5 times the effort and other random starts, 0 of 263 species and 2 of 32 saddles came out over 4 kJ/mol lower. The largest fall in a barrier was 41 kJ/mol (13%). The reaction enthalpies moved by a mean of 0.1 kJ/mol (0.04%). That leaves out 1 whose repeat hadn't ended.", "products_less_reactants": {"enthalpy_at_298_K_kJ_per_mol": {"ωB97M-V": 338.6, "PBE0-D3(BJ)": 324.1, "r²SCAN-D4": 308.9, "ωB97M(2)": 345.7, "CCSD(T)": 347.2}, "agreement": "The 5 values agree on its sign. They span 38 kJ/mol, or 11% of ωB97M-V's.", "its_parts_kJ_per_mol": {"ωB97M-V electronic energy": 351.6, "spin–orbit shift": 0.0, "PBE0-D3(BJ) zero-point energy": -13.5, "heating to 298 K": 0.4}, "PBE0-D3(BJ)_entropy_at_298_K_J_per_mol_K": 173, "ωB97M-V_Gibbs_energy_at_1_bar_kJ_per_mol": {"298 K": 287, "500 K": 249, "700 K": 212}, "D3(BJ)_dispersion's_part_of_PBE0's_value_kJ_per_mol": 6.2}, "the_broken_bond_in_PBE0-D3(BJ)": {"ligand": "NHMe", "distances_Å": {"Ga–N": 1.81}, "bond_order": 0.94, "relaxed_force_constant_N_per_m": 343, "ligand's_intrinsic_charge_e": -0.33, "ligand's_Bader_charge_e": -0.56, "electronic_energy_to_part_the_unrelaxed_fragments_kJ_per_mol": 345, "their_relaxation_afterwards_kJ_per_mol": {"the rest": -4, "the ligand": -5}}, "ceilings_on_the_rate": {"method": "A rough ceiling, as no path was searched: the equilibrium constant, times the rate at which the two products would rejoin if every collision of hard spheres 5 Å across did so, and at most kT/h. A barrier to rejoining, a change of spin or the need to line up makes the real rate lower, perhaps by powers of ten. It's the forward rate alone, in the high-pressure limit, so a small molecule at a reactor's pressure can be far slower, and a surface far faster. The rates aren't checked against measurements, and an error of 10 kJ/mol changes one 8-fold at 300 °C. The methods share their entropies, whose error can be tenfold too, and isn't in the spread.", "200 °C": {"log10_of_the_rate_per_s": {"ωB97M-V": -18.2, "PBE0-D3(BJ)": -16.6, "r²SCAN-D4": -14.9, "ωB97M(2)": -19.0, "CCSD(T)": -19.1}, "spread_across_methods_in_powers_of_ten": 4.2, "in_ωB97M-V": {"set_by": "the products' parting", "ΔH_kJ_per_mol": 337, "log10_of_the_prefactor_of_exp(−ΔH/RT)_per_s": 19.0}}, "300 °C": {"log10_of_the_rate_per_s": {"ωB97M-V": -11.6, "PBE0-D3(BJ)": -10.3, "r²SCAN-D4": -8.9, "ωB97M(2)": -12.3, "CCSD(T)": -12.4}, "spread_across_methods_in_powers_of_ten": 3.5, "in_ωB97M-V": {"set_by": "the products' parting", "ΔH_kJ_per_mol": 336, "log10_of_the_prefactor_of_exp(−ΔH/RT)_per_s": 19.0}}, "400 °C": {"log10_of_the_rate_per_s": {"ωB97M-V": -7.0, "PBE0-D3(BJ)": -5.9, "r²SCAN-D4": -4.7, "ωB97M(2)": -7.6, "CCSD(T)": -7.7}, "spread_across_methods_in_powers_of_ten": 3.0, "in_ωB97M-V": {"set_by": "the products' parting", "ΔH_kJ_per_mol": 335, "log10_of_the_prefactor_of_exp(−ΔH/RT)_per_s": 19.0}}}, "species": [{"species": "Ga(NHMe)3", "name": "tris(methylamido)gallium", "formula": "C3H12GaN3", "spin": "singlet", "starts_relaxed": {"by the learned potential": 32, "by DFT, until clearly higher": 2}, "in_PBE0-D3(BJ)": {"bonds_to_the_centre": [{"ligand": "NHMe", "count": 3, "distances_Å": {"Ga–N": 1.81}, "bond_order": 0.94, "relaxed_force_constant_N_per_m": 343, "ligand's_intrinsic_charge_e": -0.33}], "angles_degrees": {"N–Ga–N": [120]}, "centre's_charge_e": {"intrinsic": 1.0, "Bader": 1.68}, "dipole_moment_D": 0.62, "highest_filled_level_eV": -6.08, "orbital_gap_eV": 5.73, "zero_point_energy_kJ_per_mol": 423.6, "entropy_at_298_K_J_per_mol_K": 451, "strongest_harmonic_infrared_bands_[cm⁻¹,km/mol]": [[362, 190], [662, 172], [1153, 300], [2992, 366], [3039, 132]], "atoms_Å": "Ga 0.000 0.000 0.000; C 0.493 -0.345 -2.837; N -0.332 -0.588 -1.679; H 1.488 -0.018 -2.526; H 0.638 -1.252 -3.435; H 0.093 0.430 -3.503; H -1.234 -0.971 -1.901; C -2.287 -1.286 1.235; N -1.098 -0.478 1.357; H -2.352 -2.039 2.028; H -3.216 -0.703 1.254; H -2.271 -1.833 0.290; H -1.013 -0.019 2.248; C 1.925 1.420 1.642; N 1.500 0.951 0.345; H 1.740 2.490 1.801; H 2.992 1.239 1.813; H 1.389 0.882 2.427; H 2.020 1.351 -0.417"}}, {"species": "Ga(NHMe)2", "name": "bis(methylamido)gallium", "formula": "C2H8GaN2", "spin": "doublet", "⟨S²⟩_in_ωB97M-V": 0.754, "starts_relaxed": {"by the learned potential": 32, "by DFT, until clearly higher": 3}, "in_PBE0-D3(BJ)": {"bonds_to_the_centre": [{"ligand": "NHMe", "count": 2, "distances_Å": {"Ga–N": 1.843}, "bond_order": 1.03, "relaxed_force_constant_N_per_m": 216, "ligand's_intrinsic_charge_e": -0.3}], "angles_degrees": {"N–Ga–N": [114]}, "centre's_charge_e": {"intrinsic": 0.59, "Bader": 1.02}, "centre's_intrinsic_spin_population": 0.72, "dipole_moment_D": 0.22, "highest_filled_level_eV": -5.4, "orbital_gap_eV": 2.96, "zero_point_energy_kJ_per_mol": 281.6, "entropy_at_298_K_J_per_mol_K": 379, "strongest_harmonic_infrared_bands_[cm⁻¹,km/mol]": [[485, 137], [617, 70], [1112, 139], [3000, 194], [3044, 67]], "atoms_Å": "Ga 0.000 0.000 0.000; C 0.903 1.314 2.439; N 0.003 0.372 1.805; H 1.275 2.028 1.703; H 1.778 0.839 2.899; H 0.389 1.889 3.218; H -0.270 -0.377 2.422; C -0.214 2.796 -0.795; N 0.308 1.471 -1.066; H -1.128 3.027 -1.354; H -0.453 2.893 0.265; H 0.526 3.569 -1.032; H 0.428 1.298 -2.052"}}, {"species": "NHMe", "name": "methylaminyl radical", "formula": "CH4N", "smiles": "C[NH]", "spin": "doublet", "⟨S²⟩_in_ωB97M-V": 0.754}], "run_times": ["search over shapes, conformers and spins, with the learned potential OrbMol-v2, 3 runs (6 to 19 atoms): 15 to 142 s each on 4 vCPUs (AMD EPYC).", "PBE0-D3(BJ) relaxations and vibrations, in the DFT code (19 atoms): 200 s on 8 vCPUs (AMD EPYC).", "single points in four functionals, with PBE0's charges and bond orders, in the DFT code (19 atoms): 139 s on 8 vCPUs (AMD EPYC).", "PBE0-D3(BJ) relaxations and vibrations, in the DFT code, 2 runs (6 to 13 atoms): 23 to 470 s each on 4 vCPUs (AMD EPYC).", "single points in four functionals, with PBE0's charges and bond orders, in the DFT code, 2 runs (6 to 13 atoms): 20 to 113 s each on 4 vCPUs (AMD EPYC).", "CCSD(T) in a triple-zeta basis, and MP2 in a quadruple-zeta one, in the DFT code, 2 runs (13 to 19 atoms): 291 to 374 s each on 16 vCPUs (AMD EPYC).", "CCSD(T) in a triple-zeta basis, and MP2 in a quadruple-zeta one, in the DFT code (6 atoms): 11 s on 4 vCPUs (AMD EPYC).", "PBE0-D3(BJ) single points of the two unrelaxed fragments, in the DFT code (13 atoms): 10 s on 4 vCPUs (AMD EPYC)."]}